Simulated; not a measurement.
{"formula": "ScPtZn4", "space_group": "Pmma", "property": "optical response and colour of a metal", "method": {"name": "r²SCAN", "program": "dft", "known_error": "In our tests on 21 metals, its reflectance near 633 nm missed the measured one by 4 percentage points in the median, but by 19 to 28 in copper, TiN and AuAl₂, and in an earlier test by 38 in VN."}, "notes": ["The spectrum is that of independent particles, without local fields or spin–orbit coupling. The free electrons' damping isn't calculated, but taken as 0.1 eV. The transitions between bands are smeared by 0.1 eV, and their lifetimes, which would smooth peaks and dips, are left out.", "A reflectance is a flat surface's at normal incidence, and the colour is that of its mirror reflection in daylight. They and ε are means over polarisations. The film is free-standing and has that mean ε, and the sunlight is AM1.5G. The sphere is far smaller than the wavelength, and a value for a range is a mean over photon energy.", "The lowest plasmon is taken as the first energy at which ε₁ rises through zero with an ε₂ under 2, or under 5 if that zero is sharp. The strongest peak of energy loss can lie far higher. Over 8 eV ε₁ often grazes zero, so the plasmon can be many eV wide, and another zero could have counted. Its energy hasn't been tested against measurement."], "structure": {"cell": {"a": 7.885, "b": 3.714, "c": 6.72}, "sites": [["Sc", "2e", 0.25, 0, 0.3886], ["Pt", "2e", 0.25, 0, 0.7813], ["Zn", "2a", 0, 0, 0], ["Zn", "2f", 0.25, 0.5, 0.066], ["Zn", "4j", 0.0362, 0.5, 0.6861]], "relaxed_in": "r²SCAN", "starting_structure": "a guess, made by putting other elements into a known structure and scaling its cell"}, "values": {"unscreened_plasma_energy_of_free_electrons_eV": 4.76, "least_unscreened_plasma_energy_over_polarisations_eV": 4.19, "polarisation_of_plasmon_and_onset": "along b", "lowest_plasmon_eV": 12.42, "interband_onset_eV": null, "reflectance_percent": {"450 nm": 55, "550 nm": 55, "633 nm": 59, "650 nm": 59}, "permittivity_at_633_nm": {"ε1": -4.5, "ε2": 20}, "interband_ε2": {"0.5 eV": 69, "0.75 eV": 47, "1 eV": 35, "1.25 eV": 27, "1.5 eV": 24, "2 eV": 20, "3 eV": 12, "5 eV": 7.4}, "plasmonic_quality_−ε1/ε2_at_633_nm": 0.22, "colour_CIELAB": {"L*": 80, "a*": 2, "b*": 2, "C*": 3}, "sunlight_absorbed_by_an_opaque_piece_percent": 37, "daylight_through_a_10_nm_film_percent": 25, "width_of_hyperbolic_range_eV": 0.0, "absorption_of_a_small_sphere_in_water_um2_per_um3": {"400 to 700 nm": 17, "700 to 1350 nm": 5.2}, "mean_interband_ε2_from_800_to_2500_nm": 38}, "ground_state": {"method": "r²SCAN", "program": "dft", "energy_above_hull_meV_per_atom": 84, "magnetic_order": "none"}, "notes_on_the_results": {"notes": ["The free electrons' plasma energy is 4.76 eV (4.9 along a, 5.2 along b and 4.2 along c). The plasmon is given for light polarised along b, where the crystal conducts best. With the transitions between bands, the lowest plasmon lies at 12.42 eV, where that polarisation's ε₁ rises through zero and ε₂, with the free electrons' part, is 1.2.", "For light polarised along b, the ε₂ of the transitions between bands is already over 1 at 0.3 eV, the lowest energy that is looked at, so no onset is given. A clear window, in which it stays under 1 just above the plasmon, is looked for only where the plasmon lies under 5 eV.", "At 633 nm, depending on the polarisation, it reflects 56% along a, 61% along b and 60% along c, a contrast of 5 points.", "The absorption of a small sphere of it in water has no strong, clear peak between 0.5 and 5 eV, but rises to 73 μm² per μm³ by 5 eV. The sphere's plasmon needs ε₁ near −3.5 and a small ε₂.", "From 2.85 eV to 3.16 eV, ε₁ is negative for one polarisation and positive for another. But to count as hyperbolic it has to be larger in size than ε₂ in both, and no such range is 0.05 eV wide. Within that stretch it comes nearest at 3.00 eV, where ε is −4.4 + 13i along a, −4.9 + 9.0i along b and 1.2 + 12i along c."]}, "run_times": {"this_property": ["r²SCAN single point with independent-particle optics (12 atoms, 320 k-points, 160-point k-mesh for the optics, 159 bands, k·p interpolation between the k-points): 2.5 min on 4 vCPUs (Intel Xeon)."]}}